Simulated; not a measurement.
{"step": "cyclo[CCHCHCHCH]* → cyclo[CCCHCHCH]* + H*", "face": "IrAl(110)", "about": "Part of a network of reactions for the thermal atomic layer deposition of IrAl on itself. The slab was cut from the crystal at rev-vdW-DF2's lattice (a = 3.006 Å), and is 6.5 Å thick, with its lowest 50% of atoms held and Al and Ir outermost. In rev-vdW-DF2 it had the lowest surface energy, by only 1 to 3%, of 8 endings of 5 low-index faces that aren't polar, each in its smallest cell, at chemical potentials midway between those of the film's equilibria with its two neighbouring solids. In rev-vdW-DF2's tests of this slab with Cl, CO and an adatom, a finer k-mesh than the energies' moved an energy of adsorption by up to 0.04 eV (2.2%), a wider cell (where the site was the same) by 0.02 eV (1.0%), and more held layers by 0.08 eV (4.1%), where the percentages are of those energies' mean size.", "method": "Plane-wave PAW DFT in our DFT code. rev-vdW-DF2 made the structures and vibrations, from starts that learned potentials proposed, and r²SCAN+rVV10, optB88-vdW and RPBE are single points on those structures. optB88-vdW is close kin to rev-vdW-DF2, so their agreement shows little, and RPBE has no dispersion, so it binds large fragments too weakly. A star marks what is adsorbed. Each fragment is alone in its cell on a clean face, where a film that grows is crowded and rough. Energies are electronic, with no zero-point energy unless they say so. The slab is Al32Ir32, with its lowest 32 atoms held, in a cell of 1.02 nm² by 25 Å, with a dipole correction. Its k-mesh is 2×2 shifted for structures and 3×3 for energies, which are extrapolated from a Gaussian smearing of 0.2 eV. Each energy had a search for lower electronic states. rev-vdW-DF2's also tested for a magnet, and the other methods have spin only where it found one. Wavenumbers are with the slab held still, so by the reduced mass the stretch of a bond to one of its atoms is too low, by up to about half where that atom is much the lighter. Reactants and products are each at their lowest found, and apart, from runs that aren't among those timed here. Atoms count as bonded within 1.22 times the sum of their covalent radii plus 0.1 Å, and hollows of different stacking aren't told apart.", "search": "The learned potential PET-MAD began 18 scans and 40 guesses with the bonds half made, and refined the lowest, which it also tried at 24 other places. Another learned potential climbed from 32 copies of the lowest tops. DFT tried 4 of the lowest paths, and a lower one may exist. Moves between sites and conformers are taken to be faster than the step. One calculator jumped between all these structures, which is the likely cause of any warning on its trajectory's energy.", "known_errors": ["Against 15 barriers of small molecules on Ru, Rh, Ir and NiAl, derived from measurements (three are those of functionals that match molecular beams, one of them RPBE), the mean absolute error was 0.41 eV (46% of the mean size) in rev-vdW-DF2, 0.50 (55%) in r²SCAN+rVV10, 0.35 (39%) in optB88-vdW and 0.16 (18%) in RPBE. On average rev-vdW-DF2 put the 7 from the gas 0.56 eV (77%) too low, the 5 splittings on the surface 0.29 eV (31%) too low and the 3 recombinations 0.28 eV (22%) too high. In rev-vdW-DF2, 29 differences between them of over 0.2 eV (0.87 on average) were 58% off, and 86% had the right sign. So rev-vdW-DF2 missed our pass mark (0.2 eV and 25%, with differences under 50% off and 85% right in sign). RPBE met it. Trends between faces are barely tested. No measured case had a halogen, a precursor or a large ligand, or was on Mo or a silicide.", "A random 162 steps were searched again on PET-MAD alone, about three times as hard and from another seed. In rev-vdW-DF2 its top was over 0.1 eV lower (about 14% of a typical barrier) in 24, and that much higher in 11. Only 10 of the lower ones were converged saddles that lead to the products, and those were at most 0.5 eV lower.", "As a test of the program alone, VASP made r²SCAN+rVV10 single points on the same structures for 1099 steps of smaller fragments without spin. Its barriers differed from our DFT code's by a mean 0.004 eV (0.6% of their mean size), and by at most 0.03."], "outcome": "The top is a saddle that was converged on DFT's forces, with a negative curvature along its mode. DFT relaxations from its two sides gave the structures before and after it. Those could stop at 0.05 eV/Å, so either may be a shelf and no true minimum.", "top_above_the_reactants_eV": {"rev-vdW-DF2": 0.47, "r²SCAN+rVV10": 0.41, "optB88-vdW": 0.5, "RPBE": 0.5, "range": "0.09 eV, 19% of their mean size (0.09 eV without RPBE)"}, "reaction_energy_eV": {"rev-vdW-DF2": -0.34, "r²SCAN+rVV10": -0.44, "optB88-vdW": -0.32, "RPBE": -0.32, "range": "0.12 eV, 34% of their mean size (0.12 eV without RPBE)", "signs": "agree"}, "rates": {"about": "By transition-state theory, at kT/h over the highest in free energy of the top and the two sides, with no tunnelling, diffusion or count of equivalent paths. Where two fragments meet, a constant is per site, and is to be multiplied by both coverages. The adsorbate's atoms vibrate harmonically on a rigid slab, with imaginary modes and those under 50 cm⁻¹ raised to that, which understates the entropy of what is loosely bound.", "°C": [200, 300, 400], "forward": {"rev-vdW-DF2_zero_point_change_to_the_top_eV": -0.13, "rev-vdW-DF2_prefactor_over_the_top_at_300_°C_per_s": "8.1e+12", "log10_rate_constant_per_s": {"rev-vdW-DF2": [9.2, 9.9, 10.4], "r²SCAN+rVV10": [9.9, 10.5, 10.9], "optB88-vdW": [8.9, 9.7, 10.2], "RPBE": [9.0, 9.7, 10.2], "range": [1.0, 0.8, 0.7], "range_without_RPBE": [1.0, 0.8, 0.7]}}, "backward": {"rev-vdW-DF2_zero_point_change_to_the_top_eV": 0.0, "rev-vdW-DF2_prefactor_over_the_top_at_300_°C_per_s": "1.8e+12", "log10_rate_constant_per_s": {"rev-vdW-DF2": [3.6, 5.1, 6.2], "r²SCAN+rVV10": [3.2, 4.8, 5.9], "optB88-vdW": [3.5, 5.0, 6.1], "RPBE": [3.6, 5.1, 6.1], "range": [0.4, 0.3, 0.3], "range_without_RPBE": [0.4, 0.3, 0.3]}}}, "in_rev-vdW-DF2": {"apart": {"cyclo[CCHCHCHCH]*": "C to 1 Al and 1 Ir; C to 1 Al; C to 1 Ir", "cyclo[CCCHCHCH]*": "C to 2 Al and 1 Ir (×2)", "H*": "H to 1 Ir"}, "along_the_path": {"before": {"eV_against_the_top_on_the_structures_mesh": -0.04, "parting_C2–H3_Å": 1.22, "bonded": "C to 2 Al and 1 Ir; C to 1 Al and 1 Ir; H to 1 Ir"}, "top": {"eV_against_the_top_on_the_structures_mesh": 0.0, "parting_C2–H3_Å": 1.43, "bonded": "C to 2 Al and 1 Ir; C to 1 Al and 1 Ir; H to 1 Ir"}, "after": {"eV_against_the_top_on_the_structures_mesh": -0.73, "parting_C2–H3_Å": 2.51, "bonded": "C to 2 Al and 1 Ir (×2); H to 1 Ir"}}, "at_the_top": {"bonds_to_the_slab_Å": {"C1–Al(s)": [2.06, 2.48], "C1–Ir(s)": [2.2], "C2–Al(s)": [2.08], "C2–Ir(s)": [2.23], "H3–Ir(s)": [1.68]}, "own_bonds_Å": {"C1–C2": 1.51, "C2–C4": 1.43, "C4–H5": 1.09, "C4–C6": 1.4, "C6–H7": 1.09, "C1–C8": 1.42, "C6–C8": 1.4, "C8–H9": 1.09}, "bader_charge_e": -1.16, "bader_charges_e": {"C1": -0.68, "C2": -0.59, "H3": 0.06, "C4": -0.03, "H5": 0.04, "C6": -0.03, "H7": 0.04, "C8": -0.02, "H9": 0.04}, "work_function_eV": {"clean": 5.22, "with_it": 4.76}, "d_band_centre_of_the_bonded_atoms_when_clean_eV": -1.69, "largest_move_of_a_slab_atom_Å": 0.18, "wavenumbers_cm-1": "602i 84 137 185 274 288 330 562 615 673 735 799 824 831 899 940 1055 1079 1109 1199 1281 1398 1425 1836 3110 3120 3133", "structure_Å": "C1 0.00 0.00 1.38; C2 -1.50 0.19 1.46; H3 -2.14 1.47 1.46; C4 -1.87 -0.10 2.81; H5 -2.88 0.03 3.21; C6 -0.73 -0.46 3.53; H7 -0.72 -0.76 4.58; C8 0.39 -0.39 2.69; H9 1.41 -0.67 2.97; Al(s) 0.28 1.49 0.00; Al(s) -1.60 -1.23 -0.06; Ir(s) 1.07 -1.07 -0.22; Ir(s) -2.49 1.35 -0.17"}}, "run_times": ["a search for a fragment's poses with the learned potential PET-MAD (73 atoms): 668 s on 16 vCPUs (Intel Xeon).", "a search for a step's saddles with the learned potential PET-MAD (73 atoms): 502 s on 16 vCPUs (AMD EPYC).", "rev-vdW-DF2 search for a saddle and its ends in our DFT code, with the learned potential PET-MAD choosing the steps, 2 runs (73 atoms): 282 to 417 s each on 16 vCPUs (AMD EPYC, Intel Xeon).", "rev-vdW-DF2 relaxation of a slab in our DFT code (64 atoms): 18 s on 16 vCPUs (AMD EPYC).", "rev-vdW-DF2 single point on a slab in our DFT code, with a search for lower electronic states, 3 runs (64 to 73 atoms): 13 to 207 s each on 16 vCPUs (AMD EPYC).", "r²SCAN+rVV10 single point on a slab in our DFT code, with a search for lower electronic states, 2 runs (64 to 73 atoms): 79 to 299 s each on 16 vCPUs (AMD EPYC, Intel Xeon).", "optB88-vdW single point on a slab in our DFT code, with a search for lower electronic states, 2 runs (64 to 73 atoms): 30 to 102 s each on 16 vCPUs (AMD EPYC, Intel Xeon).", "RPBE single point on a slab in our DFT code, with a search for lower electronic states, 2 runs (64 to 73 atoms): 19 to 23 s each on 16 vCPUs (AMD EPYC).", "searches for saddles and their ends with a learned potential, and not DFT (73 atoms): 7 s on one shared H100.", "rev-vdW-DF2 force constants of an adsorbate by finite differences in our DFT code, 2 runs (73 atoms): 378 to 491 s each on 16 vCPUs (Intel Xeon)."]}